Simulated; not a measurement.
{"material": "amorphous SiO₂/largely crystalline HfO₂ with an oxide layer of 75% B and 25% Li", "family": "dipole layers between amorphous silica and largely crystalline hafnia", "design": {"dopant": "Li", "codopant": "B", "share": 75}, "added_cations_1e14_per_cm2": {"B": 5.44, "Li": 1.81}, "method": "Learned potentials made this structure. NEP89 quenched the two films, and PET-MAD relaxed them, and then, with every mass set to 25 u, melted the middle of the stack at 5000 K, held it at 3200 K for 4.5 ps, cooled it to 1400 K in 9 ps and then to 100 K, and relaxed it. r²SCAN at 500 eV (PAW, Γ point, dipole correction) then relaxed it for up to 12 steps, towards 0.12 eV/Å. Atoms tagged 0 stayed where the potentials put them, and those tagged 2 moved as one body. The undoped stacks' and crystalline oxides' values were calculated beforehand in the DFT code, with the same PAW files. A threshold shift is the vacuum step of a blank, which is the same stack with a layer of HfO₂, less this stack's.", "check_against_measurements": "This method missed its check: for six elements, differences between mean shifts were 0.32 V off, where 0.25 was allowed and predicting no change gives 0.44. That supports a large change's direction, and not its size. The other quantities are unchecked. No measured shift was compared for B. No measured shift was compared for Li.", "limits": "There is no silicon channel, gate metal or fixed charge, and the layer was put at the interface by hand. The potentials have no explicit long-range electrostatics. PET-MAD's energies favour large dipoles more than r²SCAN's do, so it probably exaggerates differences between layers. The slab's free faces can set its gap. The melt's height is fixed by an assumed volume for each oxide, which the added thickness mostly repeats.", "note": "This is one small glass. Its step scatters from glass to glass by 0.6 to 1.2 V, depending on the layer, so only the mean of many is a prediction. A state's shares are as the DFT code divides it among the atoms, and another division would give other shares.", "zero_of_the_shifts": "The blank only adds HfO₂ to HfO₂, which should shift nothing, yet its vacuum step lies 0.26 ± 0.05 V from that of the stack with no layer, for an unknown cause. So the zero of these shifts is unsure by about that much, and those from the blank were mostly more negative than the measured ones.", "threshold_shift_of_all_cells_V": {"mean": -0.619, "standard_error": 0.096, "cells": 128, "mean_from_the_stack_with_no_layer": -0.355}, "r2SCAN": {"vacuum_step_hafnia_less_silica_eV": -0.968, "slab_gap_eV": 4.189, "highest_filled_state_shares": {"Si": 0.01, "O": 0.95, "Hf": 0.04, "Li": 0.0, "B": 0.0}, "lowest_empty_state_shares": {"Si": 0.0, "O": 0.42, "Hf": 0.57, "Li": 0.01, "B": 0.0}, "threshold_shift_V": -0.405, "largest_force_left_eV_per_angstrom": 0.104, "dopants": {"B": {"effective_coordination_number": 2.81, "oxygen_bond_angstrom": 1.357, "share_of_its_oxygens_on_Si": 0.18, "share_of_its_oxygens_on_Hf": 0.82}, "Li": {"effective_coordination_number": 3.42, "oxygen_bond_angstrom": 2.009, "share_of_its_oxygens_on_Si": 0.29, "share_of_its_oxygens_on_Hf": 0.86}}, "Si_O_Si_bridges": 44, "oxygens_on_one_Si": 8, "O_O_bonds": 0}, "structure_from_the_learned_potentials": {"cell_angstrom": [10.5, 10.5, 28.0], "elements": "Si Si Si O Si O Si O O O O Si Si Si Si O O Si O Si Si O O Si O Si O O Si O O Si O Si O Si Si O Si Si Si O O O O O O O O Si O O O O Si O O O O O O O O O O O O O O O O O O Hf Hf O O O O O O O O O Hf O O O O O O O O Hf O O O Hf O Hf O O Hf O Hf Hf Hf O O O Hf O O Hf Hf O O Hf O O Hf Hf O O O Hf Hf O O Hf Hf O Hf O O O O Hf Hf O O Hf O O Li O B Li O O O B O O O B O B B O O B", "tags": "101111000111011101011101101001101000010001110000010101001001000001010111211112112111222122212111221211221122222222112222112121111211212112121221111111111111111111", "positions_angstrom": [[2.822, 6.522, 11.165], [4.583, 10.281, 5.989], [5.638, 5.953, 10.898], [3.857, 7.818, 16.898], [9.885, 10.297, 10.72], [8.278, 3.883, 9.946], [7.96, 3.932, 8.375], [3.571, 0.845, 5.231], [2.392, 4.998, 7.493], [2.151, 2.363, 12.08], [5.856, 6.816, 9.555], [8.448, 6.383, 11.757], [2.43, 1.911, 5.748], [3.143, 1.226, 11.396], [4.494, 3.197, 10.188], [2.983, 0.883, 9.796], [4.439, 0.126, 7.592], [1.785, 3.737, 11.241], [9.932, 1.533, 7.247], [8.459, 6.15, 16.137], [9.226, 3.698, 11.234], [4.348, 6.446, 11.738], [4.771, 2.489, 8.77], [1.868, 9.367, 12.168], [5.474, 4.383, 10.531], [3.667, 1.329, 8.394], [3.124, 6.338, 9.58], [2.744, 3.464, 5.32], [8.448, 7.494, 6.546], [0.854, 9.0, 16.595], [3.206, 10.356, 12.228], [3.612, 7.319, 6.276], [7.431, 7.001, 15.27], [7.721, 10.218, 5.808], [0.664, 5.128, 5.627], [2.115, 6.365, 8.325], [6.062, 6.389, 8.015], [9.221, 5.012, 12.179], [2.249, 4.91, 5.868], [8.604, 1.15, 8.101], [9.87, 1.815, 5.644], [2.937, 3.661, 10.09], [9.87, 8.817, 10.116], [8.792, 6.568, 10.167], [9.361, 3.34, 5.306], [0.924, 1.578, 5.179], [7.606, 2.42, 7.916], [9.434, 7.773, 7.824], [8.337, 8.736, 5.506], [9.849, 7.429, 9.317], [4.711, 6.505, 7.154], [4.611, 2.047, 11.4], [7.852, 10.403, 7.42], [8.743, 7.664, 12.647], [9.651, 4.77, 6.05], [9.295, 4.494, 7.622], [0.703, 6.56, 9.112], [6.132, 10.405, 5.462], [3.072, 6.178, 5.22], [9.198, 7.187, 17.204], [4.128, 8.732, 5.69], [7.008, 7.414, 7.24], [8.808, 6.131, 5.716], [6.715, 4.896, 8.004], [2.352, 7.602, 7.286], [9.129, 0.134, 12.121], [8.712, 0.802, 5.064], [2.192, 7.979, 11.371], [2.51, 1.845, 7.375], [9.21, 0.784, 9.585], [6.88, 6.026, 11.877], [0.268, 3.488, 10.757], [8.638, 1.701, 22.862], [2.389, 8.35, 15.253], [8.7, 10.416, 18.745], [6.375, 9.719, 15.755], [8.603, 2.427, 12.018], [8.607, 3.451, 20.908], [9.834, 3.112, 16.943], [6.812, 0.736, 18.384], [0.953, 8.687, 22.936], [7.372, 8.846, 18.537], [4.176, 0.044, 17.481], [1.857, 1.681, 15.561], [4.762, 5.189, 21.392], [8.641, 8.693, 22.872], [8.605, 10.44, 20.916], [5.966, 6.908, 18.16], [5.882, 3.442, 21.096], [3.392, 1.693, 22.874], [8.61, 6.951, 20.907], [1.126, 4.425, 14.813], [0.637, 6.945, 21.107], [5.594, 8.93, 17.488], [1.1, 6.582, 15.923], [2.003, 5.848, 18.384], [3.393, 8.684, 22.862], [7.351, 6.942, 22.489], [2.026, 8.447, 18.893], [10.017, 5.197, 21.394], [9.58, 5.348, 19.242], [3.664, 7.166, 14.121], [7.346, 3.446, 22.488], [3.358, 6.922, 20.914], [3.703, 6.877, 18.721], [0.648, 7.298, 17.971], [10.018, 8.692, 21.405], [3.352, 10.446, 20.918], [3.353, 3.433, 20.908], [3.391, 5.18, 22.868], [10.018, 1.694, 21.401], [0.951, 1.695, 22.931], [0.948, 5.195, 22.926], [7.349, 10.444, 22.496], [7.812, 8.64, 14.111], [1.371, 8.924, 13.605], [0.63, 3.444, 21.11], [2.102, 10.44, 22.506], [6.202, 8.69, 22.92], [0.631, 10.442, 21.122], [3.354, 3.269, 18.705], [7.959, 6.953, 18.836], [6.196, 5.193, 22.918], [0.944, 10.362, 11.225], [8.638, 5.201, 22.859], [2.873, 10.252, 18.945], [3.732, 1.238, 15.894], [5.848, 8.148, 13.351], [4.018, 3.043, 16.928], [2.101, 6.936, 22.499], [0.272, 2.696, 15.291], [9.43, 9.129, 15.122], [4.761, 1.694, 21.398], [9.81, 8.556, 19.255], [6.199, 1.699, 22.921], [9.526, 1.723, 19.303], [4.913, 1.945, 19.247], [4.769, 8.688, 21.396], [8.849, 3.541, 18.569], [5.877, 10.443, 21.112], [9.607, 0.028, 17.011], [2.102, 3.44, 22.497], [5.883, 6.939, 21.098], [4.533, 8.821, 19.324], [6.04, 1.471, 12.823], [6.862, 3.103, 18.451], [9.177, 1.383, 12.744], [5.949, 4.771, 17.767], [7.798, 5.202, 17.306], [2.205, 1.621, 18.81], [1.961, 5.269, 11.794], [10.11, 9.56, 16.198], [5.457, 1.337, 14.818], [4.469, 5.019, 19.222], [7.067, 0.064, 13.706], [6.217, 1.919, 18.665], [9.78, 1.65, 13.909], [0.497, 5.513, 15.314], [4.764, 7.597, 13.652], [3.419, 9.94, 15.091], [9.594, 5.427, 15.247], [6.277, 0.234, 14.802]]}, "structure_after_r2SCAN": {"cell_angstrom": [10.5, 10.5, 28.0], "elements": "Si Si Si O Si O Si O O O O Si Si Si Si O O Si O Si Si O O Si O Si O O Si O O Si O Si O Si Si O Si Si Si O O O O O O O O Si O O O O Si O O O O O O O O O O O O O O O O O O Hf Hf O O O O O O O O O Hf O O O O O O O O Hf O O O Hf O Hf O O Hf O Hf Hf Hf O O O Hf O O Hf Hf O O Hf O O Hf Hf O O O Hf Hf O O Hf Hf O Hf O O O O Hf Hf O O Hf O O Li O B Li O O O B O O O B O B B O O B", "tags": "101111000111011101011101101001101000010001110000010101001001000001010111211112112111222122212111221211221122222222112222112121111211212112121221111111111111111111", "positions_angstrom": [[2.809, 6.545, 11.168], [4.583, 10.281, 5.989], [5.618, 5.977, 10.912], [3.702, 8.091, 16.953], [9.858, 10.324, 10.741], [8.268, 3.928, 9.946], [7.96, 3.932, 8.375], [3.571, 0.845, 5.231], [2.392, 4.998, 7.493], [2.135, 2.38, 12.061], [5.848, 6.822, 9.554], [8.43, 6.447, 11.787], [2.43, 1.911, 5.748], [3.124, 1.235, 11.387], [4.477, 3.218, 10.179], [2.98, 0.874, 9.789], [4.439, 0.126, 7.592], [1.776, 3.756, 11.223], [9.932, 1.533, 7.247], [8.322, 6.477, 16.199], [9.214, 3.758, 11.236], [4.328, 6.476, 11.751], [4.771, 2.489, 8.77], [1.838, 9.392, 12.162], [5.451, 4.404, 10.542], [3.667, 1.329, 8.394], [3.118, 6.358, 9.583], [2.744, 3.464, 5.32], [8.448, 7.494, 6.546], [0.705, 9.24, 16.577], [3.186, 10.363, 12.218], [3.612, 7.319, 6.276], [7.294, 7.303, 15.304], [7.721, 10.218, 5.808], [0.664, 5.128, 5.627], [2.115, 6.365, 8.325], [6.062, 6.389, 8.015], [9.199, 5.065, 12.195], [2.249, 4.91, 5.868], [8.604, 1.15, 8.101], [9.87, 1.815, 5.644], [2.918, 3.671, 10.064], [9.864, 8.85, 10.116], [8.789, 6.613, 10.195], [9.361, 3.34, 5.306], [0.924, 1.578, 5.179], [7.606, 2.42, 7.916], [9.434, 7.773, 7.824], [8.337, 8.736, 5.506], [9.848, 7.452, 9.327], [4.711, 6.505, 7.154], [4.584, 2.069, 11.392], [7.852, 10.403, 7.42], [8.686, 7.743, 12.675], [9.651, 4.77, 6.05], [9.295, 4.494, 7.622], [0.698, 6.57, 9.11], [6.132, 10.405, 5.462], [3.072, 6.178, 5.22], [9.057, 7.533, 17.245], [4.128, 8.732, 5.69], [7.008, 7.414, 7.24], [8.808, 6.131, 5.716], [6.715, 4.896, 8.004], [2.352, 7.602, 7.286], [9.116, 0.183, 12.158], [8.712, 0.802, 5.064], [2.159, 7.994, 11.38], [2.51, 1.845, 7.375], [9.185, 0.798, 9.595], [6.861, 6.074, 11.888], [0.252, 3.534, 10.754], [8.458, 2.04, 22.929], [2.279, 8.543, 15.302], [8.55, 10.763, 18.787], [6.179, 9.957, 15.749], [8.59, 2.476, 11.994], [8.428, 3.791, 20.974], [9.613, 3.395, 16.992], [6.695, 1.116, 18.443], [0.773, 9.026, 23.002], [7.222, 9.197, 18.525], [4.054, 0.353, 17.51], [1.689, 1.935, 15.721], [4.582, 5.528, 21.459], [8.461, 9.033, 22.938], [8.425, 10.78, 20.982], [5.823, 7.229, 18.244], [5.702, 3.782, 21.162], [3.212, 2.033, 22.941], [8.43, 7.291, 20.973], [0.919, 4.604, 14.912], [0.458, 7.285, 21.173], [5.436, 9.221, 17.51], [0.997, 6.782, 16.005], [1.844, 6.203, 18.481], [3.213, 9.024, 22.929], [7.172, 7.282, 22.555], [1.849, 8.831, 18.929], [9.838, 5.537, 21.46], [9.443, 5.693, 19.299], [3.657, 7.426, 14.171], [7.166, 3.786, 22.555], [3.178, 7.262, 20.981], [3.547, 7.201, 18.801], [0.492, 7.632, 18.046], [9.838, 9.032, 21.472], [3.172, 10.785, 20.984], [3.173, 3.773, 20.975], [3.211, 5.52, 22.935], [9.838, 2.034, 21.467], [0.771, 2.035, 22.997], [0.768, 5.534, 22.993], [7.169, 10.784, 22.563], [7.741, 8.85, 14.059], [1.299, 8.978, 13.591], [0.45, 3.784, 21.176], [1.922, 10.78, 22.572], [6.022, 9.03, 22.986], [0.451, 10.782, 21.189], [3.224, 3.582, 18.739], [7.826, 7.323, 18.899], [6.017, 5.533, 22.984], [0.922, 10.399, 11.224], [8.458, 5.541, 22.926], [2.754, 10.599, 19.0], [3.594, 1.495, 15.914], [5.803, 8.356, 13.249], [3.881, 3.297, 16.971], [1.921, 7.276, 22.566], [0.076, 2.869, 15.38], [9.288, 9.397, 15.118], [4.581, 2.034, 21.464], [9.618, 8.873, 19.32], [6.019, 2.039, 22.988], [9.364, 2.061, 19.357], [4.766, 2.259, 19.316], [4.589, 9.028, 21.462], [8.684, 3.884, 18.634], [5.697, 10.783, 21.178], [9.457, 0.269, 17.041], [1.922, 3.78, 22.563], [5.704, 7.278, 21.164], [4.381, 9.151, 19.374], [5.954, 1.683, 12.845], [6.688, 3.481, 18.539], [9.146, 1.456, 12.762], [5.815, 5.166, 17.856], [7.661, 5.554, 17.384], [2.066, 1.951, 18.893], [1.962, 5.28, 11.79], [9.966, 9.81, 16.208], [5.28, 1.537, 14.752], [4.303, 5.343, 19.273], [6.967, 0.282, 13.714], [6.071, 2.279, 18.734], [9.704, 1.769, 13.937], [0.346, 5.735, 15.402], [4.741, 7.834, 13.663], [3.197, 10.202, 15.142], [9.446, 5.744, 15.316], [6.124, 0.447, 14.778]]}, "run_times": ["melt and quench of 2 cells with the learned potential PET-MAD, 64 runs (162 atoms): 2,270 to 5,914 s each on 4 vCPUs (AMD EPYC, Intel Xeon).", "r²SCAN relaxation, 128 runs (162 atoms): 100 to 643 s each on 16 vCPUs (AMD EPYC, Intel Xeon).", "HSE06 single point, 4 runs (162 atoms): 391 to 588 s each on 16 vCPUs (AMD EPYC)."]}